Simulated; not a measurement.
{"material": "P2₁/m MoTe₂(001) on P-3m1 Ti₂O(01-11)", "family": "joints between two conductors", "design": {"substrate": "Ti2O", "film": "MoTe2 P2_1/m", "fit": 1}, "method": "One abrupt interface between two stoichiometric slabs in vacuum, at 0 K, with the film strained to the substrate. Indices are on the axes of each space group's standard setting. Each crystal was relaxed beforehand in r²SCAN+rVV10 in VASP. The learned potential PET-MAD ranked its faces and endings, and with D3 chose the arrangement, and but for magnetic metals and some other magnets set the film's thinning and inner displacements and each slab's far face, which DFT holds as they are. r²SCAN+rVV10 in our DFT code (PAW, 480 eV, dipole correction) relaxed up to 6 Å on each side of the interface, and the same atoms of each slab alone, for up to three pairs of endings. The values are those of the pair with the highest work of separation less the cost of its two cuts, which is the potential's less what the bare slabs gain in DFT.", "check_against_measurements": {"summary": "The works were compared with published values for 30 pairs. The 6 pairs of solid elements, whose values rest on estimated surface energies, were 0.27 J/m² off (root mean square), but the 24 of a metal on a carbide, nitride or boride, mostly measured as liquid drops and then raised by 28% (the median by which the solid metals' calculated surface energies exceed their liquids' measured surface tensions), were 1.3 J/m² too high on average, and their differences hardly beat predicting none (1.15 against 1.26 J/m²). The work functions of 41 faces, nearly all of elements, were 0.31 eV off, and 0.11 eV too low on average. Works between other compounds, and the distance, are unchecked. About a fifth of the library was added after this comparison: most of its magnets, ordered alloys and semimetals, every crystal of over 24 atoms, and those with Pr, Nd or a noble gas.", "properties": {"work of separation": {"bar": "missed, with an error in a change of 1.18 J/m², against a bar of 0.45 and 1.44 for predicting no change", "least_change_taken_as_resolved": "1.45 J/m²"}, "contact potential": {"bar": "missed, with an error in a change of 0.41 eV, against a bar of 0.30 and 0.82 for predicting no change", "least_change_taken_as_resolved": "0.45 eV"}}}, "warnings": ["Nothing tests how far the two crystals would react in time, or whether this interface could be grown. Other faces, endings or oxygen contents can give very different values."], "caution": "Some of these results are doubtful; see the notes after them.", "substrate": {"formula": "Ti2O", "space_group": "P-3m1", "lattice_lengths_A": [2.948, 2.948, 4.814], "face": "(01-11)", "cells_in_the_ending": 1, "outer_planes_before_relaxing": "Ti₂O, Ti₂O at 2.4 Å", "on_the_relaxed_bare_face": "each element's outermost atom lies at a depth of 0.0 Å for O and 0.1 Å for Ti", "bare_work_function_eV": 3.58}, "film": {"formula": "MoTe2", "space_group": "P2_1/m", "lattice_lengths_A": [6.331, 3.497, 14.167], "face": "(001)", "cells_in_the_ending": 1, "outer_planes_before_relaxing": "Te, Te at 0.6 Å, Mo₂ at 2.1 Å", "on_the_relaxed_bare_face": "each element's outermost atom lies at a depth of 0.0 Å for Te and 1.9 Å for Mo", "note": "The lattice lengths are the unstrained crystal's, and the bare levels the strained film's.", "bare_work_function_eV": 4.78}, "fit": "5 cells of MoTe₂(001) on 7 of Ti₂O(01-11), with [1-10] along [10-1-1], in 112.4 Å² and 186 atoms; the film is strained by +4.7% and −3.0% in the plane and −1.4% along its normal", "values": {"work_of_separation_J_per_m2": 1.26, "shortest_distance_across_A": 2.65, "contact_potential_eV": 1.19}, "standard_errors": {"contact_potential_eV": 0.01}, "definitions": {"work_of_separation_J_per_m2": "The energy to part the interface into two relaxed slabs, with the film still strained.", "shortest_distance_across_A": "The shortest distance between an atom of the substrate and one of the film.", "contact_potential_eV": "The film's work function less the substrate's, on the bare faces that join.", "standard_errors": "Rough allowances for tied endings, a field in a slab, charge in r²SCAN's bands or a semimetal's gap on the k-mesh. They aren't statistical, and leave out the method's own error."}, "search": ["the learned potential PET-MAD, with D3's dispersion, relaxed 32 placings of 2 pairs of endings, and has a work of separation of 1.59 J/m² for this one", "Ti₂O ends, before relaxing and in one cell of its face, in Ti₂O, Ti₂O at 2.4 Å", "MoTe₂ ends, before relaxing and in one cell of its face, in Te, Te at 0.6 Å, Mo₂ at 2.1 Å"], "other_endings": ["in the same DFT with MoTe₂ ending in another arrangement of the same planes, which ranks 0.00 J/m² behind: contact potential +1.17 eV and work of separation 1.26 J/m², with a bare work function of 4.75 eV for MoTe₂ and Te–Ti nearest across (its joined cell's furthest atom, of Te, moved 0.59 Å)", "another pair of endings ties with the first, in this ranking or in the potential's alone, so its values could have come first"], "bonding": "shortest distance across 2.65 Å (Te–Ti, the film's atom first); contacts within 1.17 times their covalent radii and 0.7 Å of both atoms' shortest: Te–Ti 16.9 per nm² at 2.65–3.47 Å", "structure": {"cell_A": [[4.422, 5.449, 0.0], [-11.792, 10.898, 0.0], [0.0, 0.0, 38.4]], "symbols": "Ti O Ti Ti O Ti Ti O Ti Ti O Ti Ti O Ti Ti O Ti Ti O Ti Ti O Ti Ti O Ti Ti O Ti Ti O Ti Ti O Ti Ti O Ti Ti O Ti Ti O Ti Ti O Ti Ti O Ti Ti O Ti Ti O Ti Ti O Ti Ti O Ti Ti O Ti Ti O Ti Ti O Ti Ti O Ti Ti O Ti Ti O Ti Ti O Ti Ti O Ti Ti O Ti Ti O Ti Ti O Ti Ti O Ti Ti O Ti Ti O Ti Ti O Ti Ti O Ti Ti O Ti Ti O Ti Ti O Ti Ti O Ti Ti O Ti Te Te Mo Mo Te Te Te Te Mo Mo Te Te Te Te Mo Mo Te Te Te Te Mo Mo Te Te Te Te Mo Mo Te Te Te Te Mo Mo Te Te Te Te Mo Mo Te Te Te Te Mo Mo Te Te Te Te Mo Mo Te Te Te Te Mo Mo Te Te", "substrate_atoms": 126, "positions_from_the_learned_potential_A": [[-7.37, 12.97, 6.92], [-5.89, 11.56, 6.83], [-10.32, 10.04, 7.17], [-5.9, 11.74, 9.06], [-10.32, 10.22, 9.23], [-7.37, 14.16, 9.36], [-10.32, 10.58, 11.32], [-7.37, 14.49, 11.45], [-5.9, 12.94, 11.6], [-7.37, 14.83, 13.56], [-5.9, 13.3, 13.71], [-7.37, 11.77, 13.85], [-5.91, 13.65, 15.84], [-7.37, 12.12, 15.99], [-7.38, 16.0, 16.11], [-7.36, 12.36, 18.09], [-8.8, 10.84, 18.17], [-5.9, 14.87, 18.44], [-4.42, 12.97, 6.92], [-2.94, 11.56, 6.83], [-7.37, 10.04, 7.17], [-2.95, 11.74, 9.06], [-7.37, 10.22, 9.23], [-8.85, 8.71, 9.36], [-7.37, 10.58, 11.32], [-8.84, 9.04, 11.45], [-7.37, 7.49, 11.6], [-8.84, 9.39, 13.56], [-7.37, 7.86, 13.71], [-4.42, 11.77, 13.82], [-7.33, 8.21, 15.82], [-4.4, 12.14, 15.9], [-8.84, 10.56, 16.12], [-4.4, 12.38, 17.93], [-5.81, 10.88, 18.13], [-7.28, 9.48, 18.39], [-2.94, 7.52, 6.92], [-1.47, 6.11, 6.83], [-1.48, 10.04, 7.17], [-1.47, 6.29, 9.06], [-1.48, 10.22, 9.23], [-2.95, 8.71, 9.36], [-1.47, 10.58, 11.32], [-2.95, 9.04, 11.45], [-1.47, 7.49, 11.6], [-2.95, 9.39, 13.56], [-1.47, 7.85, 13.71], [-2.95, 6.32, 13.83], [-1.47, 8.18, 15.83], [-2.95, 6.66, 15.96], [-2.93, 10.59, 16.02], [-2.94, 6.87, 18.04], [-4.44, 5.39, 18.14], [-1.51, 9.42, 18.31], [-5.89, 7.52, 6.92], [-4.42, 6.11, 6.83], [-4.42, 10.04, 7.17], [-4.42, 6.29, 9.06], [-4.42, 10.22, 9.23], [-5.9, 8.71, 9.36], [-4.42, 10.58, 11.32], [-5.9, 9.04, 11.45], [-4.42, 7.49, 11.6], [-5.9, 9.39, 13.56], [-4.42, 7.86, 13.71], [-5.89, 6.33, 13.83], [-4.4, 8.19, 15.82], [-5.88, 6.68, 15.97], [-5.88, 10.6, 16.07], [-5.83, 6.97, 18.11], [-2.91, 10.93, 18.01], [-4.36, 9.42, 18.31], [0.0, 7.52, 6.92], [1.48, 6.11, 6.83], [-2.95, 4.59, 7.17], [1.47, 6.29, 9.06], [-2.95, 4.77, 9.23], [-0.0, 8.71, 9.36], [-2.95, 5.13, 11.32], [0.0, 9.04, 11.45], [1.47, 7.49, 11.6], [0.0, 9.39, 13.56], [1.47, 7.85, 13.71], [-0.0, 6.32, 13.83], [1.48, 8.16, 15.83], [-0.01, 6.65, 15.95], [-4.43, 5.13, 16.07], [-0.02, 6.88, 18.03], [-1.51, 5.3, 18.07], [-3.0, 3.91, 18.33], [1.48, 2.07, 6.92], [-8.84, 11.56, 6.83], [2.95, 4.59, 7.17], [-8.84, 11.74, 9.06], [2.95, 4.77, 9.23], [1.47, 3.26, 9.36], [2.95, 5.13, 11.32], [1.47, 3.59, 11.45], [-8.84, 12.94, 11.6], [1.47, 3.94, 13.56], [-8.85, 13.3, 13.72], [-10.32, 11.76, 13.85], [-8.87, 13.61, 15.84], [-10.32, 12.08, 15.98], [1.46, 5.11, 16.05], [-10.34, 12.29, 18.07], [-7.44, 16.25, 18.16], [2.92, 3.91, 18.37], [-1.47, 2.07, 6.92], [0.0, 0.66, 6.83], [-0.0, 4.59, 7.17], [0.0, 0.84, 9.06], [-0.0, 4.77, 9.23], [-1.48, 3.26, 9.36], [0.0, 5.13, 11.32], [-1.47, 3.59, 11.45], [-0.0, 2.04, 11.6], [-1.47, 3.94, 13.56], [0.0, 2.4, 13.69], [2.94, 6.31, 13.84], [-0.02, 2.67, 15.78], [2.93, 6.62, 15.99], [-1.5, 5.11, 16.03], [-1.54, 1.43, 18.14], [1.44, 5.34, 18.11], [-0.04, 3.89, 18.15], [2.55, 4.6, 31.57], [-1.1, 5.13, 31.01], [1.23, 5.96, 29.63], [-1.76, 2.88, 29.44], [0.57, 3.71, 28.1], [2.82, 6.43, 27.51], [0.52, 5.61, 24.58], [-7.58, 15.88, 24.0], [1.87, 4.11, 22.7], [-1.22, 5.15, 22.61], [2.33, 6.51, 21.27], [0.1, 3.74, 20.76], [1.08, 7.87, 31.57], [-2.58, 8.4, 31.01], [-0.24, 9.23, 29.63], [-3.23, 6.15, 29.44], [-0.9, 6.98, 28.1], [-3.08, 4.25, 27.51], [-1.21, 8.81, 24.73], [-1.9, 2.96, 24.25], [0.17, 7.64, 22.78], [-2.62, 8.06, 22.58], [-3.49, 4.26, 21.21], [-1.23, 6.99, 20.57], [-4.82, 5.69, 31.57], [-4.05, 11.67, 31.01], [-6.14, 7.05, 29.63], [-4.7, 9.42, 29.44], [-2.38, 10.25, 28.1], [-4.55, 7.52, 27.51], [-7.03, 6.59, 24.63], [-3.37, 6.03, 24.18], [-1.27, 10.64, 22.74], [-4.29, 11.71, 22.55], [-4.98, 7.34, 21.03], [-3.02, 10.03, 20.82], [-6.29, 8.96, 31.57], [-9.95, 9.49, 31.01], [-7.61, 10.32, 29.63], [-6.18, 12.69, 29.44], [-8.27, 8.07, 28.1], [-6.02, 10.79, 27.51], [-8.37, 9.91, 24.45], [-4.75, 9.32, 23.98], [-7.02, 8.33, 22.6], [-9.92, 9.27, 22.4], [-6.65, 10.75, 21.26], [-4.23, 13.42, 20.41], [-7.77, 12.23, 31.57], [0.37, 1.86, 31.01], [-9.09, 13.59, 29.63], [-7.65, 15.96, 29.44], [-9.75, 11.34, 28.1], [-7.5, 14.06, 27.51], [1.84, 2.34, 24.76], [-6.29, 12.73, 24.11], [-8.7, 12.03, 22.75], [0.13, 1.99, 22.71], [-7.9, 14.01, 21.02], [-10.35, 11.45, 20.83]], "relaxed_positions_A": [[-7.37, 12.97, 6.92], [-5.89, 11.56, 6.83], [-10.32, 10.04, 7.17], [-5.9, 11.74, 9.06], [-10.32, 10.22, 9.23], [-7.37, 14.16, 9.36], [-10.32, 10.58, 11.32], [-7.37, 14.49, 11.45], [-5.9, 12.94, 11.6], [-7.37, 14.83, 13.56], [-5.9, 13.3, 13.72], [-7.38, 11.77, 13.86], [-5.91, 13.66, 15.83], [-7.37, 12.1, 15.98], [-7.38, 15.97, 16.15], [-7.36, 12.39, 18.06], [-8.8, 10.85, 18.18], [-5.92, 14.89, 18.55], [-4.42, 12.97, 6.92], [-2.94, 11.56, 6.83], [-7.37, 10.04, 7.17], [-2.95, 11.74, 9.06], [-7.37, 10.22, 9.23], [-8.85, 8.71, 9.36], [-7.37, 10.58, 11.32], [-8.84, 9.04, 11.45], [-7.37, 7.49, 11.6], [-8.84, 9.39, 13.56], [-7.37, 7.85, 13.72], [-4.42, 11.77, 13.84], [-7.34, 8.22, 15.83], [-4.41, 12.13, 15.93], [-8.84, 10.54, 16.15], [-4.45, 12.42, 17.95], [-5.8, 10.9, 18.11], [-7.23, 9.5, 18.41], [-2.94, 7.52, 6.92], [-1.47, 6.11, 6.83], [-1.48, 10.04, 7.17], [-1.47, 6.29, 9.06], [-1.48, 10.22, 9.23], [-2.95, 8.71, 9.36], [-1.47, 10.58, 11.32], [-2.95, 9.04, 11.45], [-1.47, 7.49, 11.6], [-2.95, 9.39, 13.56], [-1.47, 7.85, 13.71], [-2.95, 6.32, 13.85], [-1.48, 8.19, 15.82], [-2.96, 6.64, 15.99], [-2.94, 10.55, 16.06], [-2.96, 6.88, 18.04], [-4.45, 5.37, 18.16], [-1.5, 9.36, 18.36], [-5.89, 7.52, 6.92], [-4.42, 6.11, 6.83], [-4.42, 10.04, 7.17], [-4.42, 6.29, 9.06], [-4.42, 10.22, 9.23], [-5.9, 8.71, 9.36], [-4.42, 10.58, 11.32], [-5.9, 9.04, 11.45], [-4.42, 7.49, 11.6], [-5.9, 9.39, 13.56], [-4.42, 7.85, 13.72], [-5.89, 6.32, 13.85], [-4.42, 8.2, 15.85], [-5.89, 6.66, 15.99], [-5.88, 10.56, 16.07], [-5.91, 6.97, 18.13], [-2.94, 10.92, 18.02], [-4.33, 9.38, 18.41], [0.0, 7.52, 6.92], [1.48, 6.11, 6.83], [-2.95, 4.59, 7.17], [1.47, 6.29, 9.06], [-2.95, 4.77, 9.23], [-0.0, 8.71, 9.36], [-2.95, 5.13, 11.32], [0.0, 9.04, 11.45], [1.47, 7.49, 11.6], [0.0, 9.39, 13.56], [1.47, 7.84, 13.72], [-0.01, 6.31, 13.84], [1.48, 8.18, 15.84], [-0.01, 6.64, 15.95], [-4.43, 5.09, 16.1], [-0.02, 6.89, 18.02], [-1.52, 5.32, 18.11], [-2.98, 3.89, 18.41], [1.48, 2.07, 6.92], [-8.84, 11.56, 6.83], [2.95, 4.59, 7.17], [-8.84, 11.74, 9.06], [2.95, 4.77, 9.23], [1.47, 3.26, 9.36], [2.95, 5.13, 11.32], [1.47, 3.59, 11.45], [-8.84, 12.94, 11.6], [1.47, 3.94, 13.56], [-8.85, 13.29, 13.73], [-10.32, 11.75, 13.87], [-8.87, 13.64, 15.85], [-10.33, 12.07, 15.98], [1.46, 5.09, 16.08], [-10.3, 12.32, 18.04], [-7.43, 16.27, 18.19], [2.89, 3.92, 18.52], [-1.47, 2.07, 6.92], [0.0, 0.66, 6.83], [-0.0, 4.59, 7.17], [0.0, 0.84, 9.06], [-0.0, 4.77, 9.23], [-1.48, 3.26, 9.36], [0.0, 5.13, 11.32], [-1.47, 3.59, 11.45], [0.0, 2.04, 11.6], [-1.47, 3.94, 13.56], [0.0, 2.39, 13.7], [2.95, 6.3, 13.86], [-0.02, 2.69, 15.77], [2.94, 6.62, 16.0], [-1.5, 5.1, 16.06], [-1.53, 1.45, 18.12], [1.45, 5.38, 18.13], [-0.03, 3.87, 18.13], [2.88, 4.84, 31.69], [-0.77, 5.37, 31.13], [1.57, 6.2, 29.75], [-1.42, 3.12, 29.56], [0.91, 3.94, 28.22], [3.16, 6.67, 27.63], [0.59, 5.75, 24.76], [-7.46, 16.1, 24.0], [1.89, 4.44, 22.79], [-1.08, 5.28, 22.68], [2.54, 6.67, 21.21], [0.22, 3.92, 20.77], [1.41, 8.11, 31.69], [-2.24, 8.64, 31.13], [0.09, 9.47, 29.75], [-2.9, 6.39, 29.56], [-0.57, 7.21, 28.22], [-2.74, 4.49, 27.63], [-1.01, 8.94, 24.7], [-1.75, 3.07, 24.28], [0.39, 7.6, 22.81], [-2.42, 8.17, 22.58], [-3.33, 4.38, 21.27], [-1.05, 7.11, 20.57], [-4.49, 5.93, 31.69], [-3.72, 11.91, 31.13], [-5.8, 7.29, 29.75], [-4.37, 9.66, 29.56], [-2.04, 10.48, 28.22], [-4.21, 7.76, 27.63], [-6.95, 6.76, 24.57], [-3.27, 6.21, 24.2], [-1.13, 10.78, 22.74], [-4.2, 11.84, 22.47], [-4.93, 7.52, 20.83], [-2.84, 10.11, 20.83], [-5.96, 9.2, 31.69], [-9.61, 9.73, 31.13], [-7.28, 10.56, 29.75], [-5.84, 12.93, 29.56], [-7.94, 8.3, 28.22], [-5.69, 11.03, 27.63], [-8.21, 10.06, 24.42], [-4.62, 9.45, 23.89], [-6.93, 8.49, 22.53], [-9.81, 9.43, 22.39], [-6.59, 10.91, 21.16], [-4.14, 13.52, 20.39], [-7.43, 12.46, 31.69], [0.71, 2.1, 31.13], [-8.75, 13.83, 29.75], [-7.32, 16.2, 29.56], [-9.41, 11.57, 28.22], [-7.16, 14.3, 27.63], [2.0, 2.55, 24.78], [-6.18, 12.87, 24.06], [-8.62, 12.18, 22.75], [0.29, 2.19, 22.71], [-7.8, 14.18, 21.07], [-10.25, 11.64, 20.81]], "largest_force_eV_per_A": 0.074}, "notes_on_the_results": {"warnings": ["MoTe₂ has few states at its Fermi level, which its faces, strain or doping can therefore move, and it's calculated without spin–orbit coupling."]}, "run_times": ["structure search with the learned potential PET-MAD and D3 (186 atoms): 312 s on 16 vCPUs (AMD EPYC).", "r²SCAN+rVV10 relaxation of a slab in our DFT code, 5 runs (60 to 186 atoms): 136 to 1,793 s each on 16 vCPUs (AMD EPYC, Intel Xeon).", "r²SCAN+rVV10 single point of a slab in our DFT code, 3 runs (126 to 186 atoms): 166 to 606 s each on 60 vCPUs (AMD EPYC, Intel Xeon).", "r²SCAN+rVV10 single point of a slab in our DFT code, 2 runs (60 atoms): 103 to 140 s each on 16 vCPUs (AMD EPYC)."]}